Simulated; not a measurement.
{"formula": "Ti3Cu2O", "space_group": "P4_132", "property": "magnetic moments under pressure", "method": {"name": "r²SCAN, from cells of slightly less and more volume with the shape and atoms relaxed, at 0 K", "program": "dft", "known_error": "In our tests of r²SCAN on three strongly magnetic metals, the net moment's fall with pressure was within 12% of the measured one in two of them, but three times too small in YFe₂, and in 29 crystals whose d ln m/d ln V was 1 or more, another meta-GGA found no magnetic order in half, and typically differed by a factor of two in the rest."}, "notes": ["The remaining notes are on the crystal's structure and ground state.", "r²SCAN binds monovalent Cu in oxides too weakly against divalent Cu and the metal, by about 0.1 eV for each Cu atom in our test against measurement. So it makes Cu₂O unstable against CuO and Cu, though the real one is stable."], "caution": "The crystal's structure or ground state is in some doubt; see the notes after the results.", "structure": {"cell": {"a": 6.704}, "sites": [["Ti", "12d", 0.125, 0.2056, 0.4556], ["Cu", "8c", 0.0709, 0.0709, 0.0709], ["O", "4a", 0.375, 0.375, 0.375]], "relaxed_in": "r²SCAN", "starting_structure": "a calculated one from the Alexandria database"}, "values": {"log_moment_slope_with_log_volume": 3.49, "hydrostatic_bulk_modulus_GPa": 163}, "ground_state": {"method": "r²SCAN", "program": "dft", "energy_above_hull_meV_per_atom": 38, "magnetic_order": "antiferromagnetic", "kind_of_order_is_decided_in_this_method": false}, "notes_on_the_results": {"notes": ["With 2% less and more volume (steps of 0.02 in ln V), and the shape and atoms relaxed, in the same magnetic order, the pressure changes by +3.41 and −3.13 GPa, which is a bulk modulus of 163 GPa.", "The integral of the spin density's size, which is 0.32 μB per atom, changes by −7.25% when squeezed and by +6.72% when stretched, so d ln m/d ln V is 3.49.", "The remaining notes are on the crystal's structure and ground state.", "The magnetic order is undecided, since the lowest states are too close to rank with confidence. DFT often gives a metal weak moments that the real one lacks, so this one's may not be real.", "In its magnetic order, a distortion shifts atoms by up to 0.01 Å, which is averaged out in the structure that is given."]}, "run_times": {"this_property": ["r²SCAN relaxation in a fixed cell, 7 runs (48 atoms, 144 k-points, spin-polarised): from 4.3 min (2 steps) to 9.1 min (4 steps) on 16 vCPUs (AMD EPYC), summing to 46 min."]}}